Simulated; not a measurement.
{"formula": "TiNb2V", "space_group": "P4/mmm", "property": "orbital make-up of the electronic states", "method": {"name": "r²SCAN, with Löwdin's projections of the states", "program": "our DFT code", "known_error": "In our tests on 61 crystals, our DFT code and VASP agreed within 0.05 eV on a centre and 1 point on a share nine times in ten, but another choice of orbitals often changes a share by 10 to 60% of itself, and typically moves a centre by 0.1 eV, or by 0.3 for an early metal's d and 0.7 for a metal's p."}, "notes": ["Our DFT code projects the states on free atoms' orbitals, made orthogonal by Löwdin's method, and our own script averages over energy, so counts and shares are approximate.", "A shell's centre is the mean energy of the middle 80% of its filled states, over all its element's atoms, and its marks are the means around their 10% and 90% points. Its count includes its share of the bonds, so a formally empty shell has one too.", "Energies are from the Fermi level, and states are counted down to −17 eV. A shell may have gaps between its marks, so its centre is a mean and needn't be a level. Weight in a distant band can pull a mark far out, and the centre too.", "Densities of states are of both spins, and are converged to about 5%, except beside narrow peaks and in dips. Those at the Fermi level are averaged over about 0.1 eV, so beside a steep edge they take in its tail.", "The rest of the states lies in shells that aren't named, such as most elements' outer s, or in no orbital, as between the atoms. Most metals' empty p shells aren't projected on, so their neighbours' counts and shares take in part of that weight.", "The remaining notes are on the crystal's structure and ground state.", "r²SCAN can give a metal moments that are too large, or that the real one lacks, and can choose the wrong order."], "structure": {"cell": {"a": 3.219, "c": 6.524}, "sites": [["Ti", "1a", 0, 0, 0], ["Nb", "2h", 0.5, 0.5, 0.2632], ["V", "1b", 0, 0, 0.5]], "relaxed_in": "r²SCAN", "starting_structure": "a calculated one from the Alexandria database"}, "values": {"filled_shells": {"Ti 3d": {"electrons_per_atom": 2.8, "centre_eV": -1.31, "lower_mark_eV": -2.9, "upper_mark_eV": -0.3}, "Nb 4d": {"electrons_per_atom": 4.4, "centre_eV": -1.8, "lower_mark_eV": -3.3, "upper_mark_eV": -0.4}, "V 3d": {"electrons_per_atom": 3.8, "centre_eV": -1.64, "lower_mark_eV": -3.0, "upper_mark_eV": -0.4}}, "states_at_the_fermi_level_per_eV_per_atom": 1.2, "mean_states_per_eV_per_atom_in_ranges_from_the_fermi_level": {"−1.5 to 0 eV": 1.32, "−0.3 to 0 eV": 1.19, "0 to 0.3 eV": 1.4, "0 to 1.5 eV": 0.85}, "shares_at_the_fermi_level_percent": {"Nb 4d": 43, "V 3d": 22, "Ti 3d": 21, "the rest": 14}, "states_at_the_fermi_level_per_eV_per_atom_of_its_element": {"Ti 3d": 1.02, "Nb 4d": 1.04, "V 3d": 1.04}}, "ground_state": {"method": "r²SCAN", "program": "our DFT code", "energy_above_hull_meV_per_atom": 73, "magnetic_order": "antiferromagnetic"}, "notes_on_the_results": {"notes": ["Within 1.5 eV of the Fermi level the density of states, per eV and atom and averaged over about 0.1 eV, is highest (1.57) at −1.30 eV. It stays above half of that from −2.12 to +0.78 eV, which reaches beyond those 1.5 eV. Within 1.5 eV of the Fermi level it is lowest (0.35) at +1.05 eV."]}, "run_times": {"this_property": ["Our DFT code, r²SCAN single point with density of states (8 atoms, 384 k-points, 2,250-point k-mesh for the density of states, spin-polarised): 35 s on 16 vCPUs (AMD EPYC)."]}}